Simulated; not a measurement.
{"material": "amorphous SiO₂/largely crystalline HfO₂ with an oxide layer of 75% Be and 25% Sc", "family": "dipole layers between amorphous silica and largely crystalline hafnia", "design": {"dopant": "Sc", "codopant": "Be", "share": 75}, "added_cations_1e14_per_cm2": {"Be": 5.44, "Sc": 1.81}, "method": "Learned potentials made this structure. NEP89 quenched the two films, and PET-MAD relaxed them, and then, with every mass set to 25 u, melted the middle of the stack at 5000 K, held it at 3200 K for 4.5 ps, cooled it to 1400 K in 9 ps and then to 100 K, and relaxed it. r²SCAN at 500 eV (PAW, Γ point, dipole correction) then relaxed it for up to 12 steps, towards 0.12 eV/Å. Atoms tagged 0 stayed where the potentials put them, and those tagged 2 moved as one body. The undoped stacks' and crystalline oxides' values were calculated beforehand in the DFT code, with the same PAW files. A threshold shift is the vacuum step of a blank, which is the same stack with a layer of HfO₂, less this stack's.", "check_against_measurements": "This method missed its check: for six elements, differences between mean shifts were 0.32 V off, where 0.25 was allowed and predicting no change gives 0.44. That supports a large change's direction, and not its size. The other quantities are unchecked. No measured shift was compared for Be. Measured with Sc alone, in other stacks: −0.05 V for a whole film of its oxide, with fixed charge taken out (Adachi et al., ECS Transactions 11(4), 157, 2007).", "limits": "There is no silicon channel, gate metal or fixed charge, and the layer was put at the interface by hand. The potentials have no explicit long-range electrostatics. PET-MAD's energies favour large dipoles more than r²SCAN's do, so it probably exaggerates differences between layers. The slab's free faces can set its gap. The melt's height is fixed by an assumed volume for each oxide, which the added thickness mostly repeats.", "note": "This is one small glass. Its step scatters from glass to glass by 0.6 to 1.2 V, depending on the layer, so only the mean of many is a prediction. A state's shares are as the DFT code divides it among the atoms, and another division would give other shares.", "zero_of_the_shifts": "The blank only adds HfO₂ to HfO₂, which should shift nothing, yet its vacuum step lies 0.26 ± 0.05 V from that of the stack with no layer, for an unknown cause. So the zero of these shifts is unsure by about that much, and those from the blank were mostly more negative than the measured ones.", "threshold_shift_of_all_cells_V": {"mean": 0.051, "standard_error": 0.065, "cells": 128, "mean_from_the_stack_with_no_layer": 0.316}, "r2SCAN": {"vacuum_step_hafnia_less_silica_eV": -1.127, "slab_gap_eV": 4.358, "highest_filled_state_shares": {"O": 0.95, "Si": 0.0, "Hf": 0.05, "Be": 0.0, "Sc": 0.0}, "lowest_empty_state_shares": {"O": 0.33, "Si": 0.01, "Hf": 0.41, "Be": 0.01, "Sc": 0.24}, "threshold_shift_V": -0.373, "largest_force_left_eV_per_angstrom": 0.061, "dopants": {"Be": {"effective_coordination_number": 3.0, "oxygen_bond_angstrom": 1.57, "share_of_its_oxygens_on_Si": 0.43, "share_of_its_oxygens_on_Hf": 0.5}, "Sc": {"effective_coordination_number": 5.06, "oxygen_bond_angstrom": 2.1, "share_of_its_oxygens_on_Si": 0.45, "share_of_its_oxygens_on_Hf": 0.64}}, "Si_O_Si_bridges": 41, "oxygens_on_one_Si": 14, "O_O_bonds": 0}, "structure_from_the_learned_potentials": {"cell_angstrom": [10.5, 10.5, 28.0], "elements": "O Si O O O O Si O O O Si O O O Si O O Si O Si O Si O O O Si O Si Si O Si Si O O O O Si O O O O O Si O O O O O Si Si Si Si O O O O O O O O Si O O Si Si Si O O Si O Si O O Hf O Hf Hf Hf Hf O Hf O Hf Hf O O Hf O Hf O Hf O Hf O O Hf O O O Hf O Hf O O O O O O O O O O Hf O O O O O O O O O O O Hf Hf Hf O Hf O O Hf O O O O Hf O Hf O Hf O O O Be Be O Be Be O O O Sc Be Be O O O O O Sc", "tags": "01010000100110100100010101110100001000111101111011010101101111101001001111221122122112121211222211111221222112212122211112221221111212111222212111111111111111111", "positions_angstrom": [[2.121, 7.28, 5.3], [6.441, 8.526, 10.009], [10.264, 1.556, 8.035], [9.872, 1.549, 13.932], [2.691, 8.242, 7.79], [8.355, 8.876, 6.855], [4.831, 10.38, 6.184], [0.05, 10.174, 6.074], [8.866, 6.771, 14.189], [6.27, 8.581, 8.423], [0.687, 0.964, 6.812], [2.68, 9.09, 11.093], [1.438, 2.224, 9.873], [10.127, 7.461, 5.671], [0.118, 0.334, 13.144], [0.096, 8.623, 8.087], [5.405, 4.219, 6.45], [5.041, 6.061, 10.154], [1.073, 3.748, 7.64], [0.381, 2.865, 8.794], [3.674, 9.359, 5.606], [9.778, 3.867, 11.443], [3.021, 3.514, 5.777], [7.875, 9.085, 10.502], [0.8, 4.905, 5.316], [10.123, 2.712, 15.041], [6.294, 5.146, 13.672], [2.661, 3.346, 15.69], [0.868, 6.426, 5.884], [4.947, 4.852, 11.219], [1.425, 3.586, 6.065], [3.498, 0.993, 8.407], [4.831, 1.484, 5.71], [4.603, 10.494, 7.776], [5.909, 2.948, 12.008], [6.742, 6.724, 6.693], [9.913, 8.779, 6.625], [4.023, 2.496, 8.009], [3.6, 0.732, 10.019], [3.192, 2.798, 11.738], [7.195, 0.586, 12.155], [9.717, 5.314, 12.21], [6.857, 8.356, 6.937], [3.693, 6.875, 10.23], [2.142, 6.861, 12.436], [9.884, 3.757, 9.792], [6.311, 6.994, 10.59], [1.055, 6.288, 7.503], [2.423, 7.499, 11.034], [9.96, 5.598, 13.84], [1.317, 7.613, 8.393], [8.186, 9.771, 11.918], [0.813, 2.128, 5.662], [9.679, 10.325, 11.91], [2.126, 0.716, 7.554], [4.227, 10.433, 12.73], [3.953, 3.653, 14.808], [6.137, 9.443, 5.941], [8.455, 3.0, 11.883], [1.234, 7.268, 9.95], [3.937, 10.092, 11.181], [0.611, 3.242, 12.074], [9.524, 4.158, 14.535], [5.452, 5.758, 7.063], [7.24, 2.181, 12.551], [3.242, 7.932, 6.272], [4.287, 6.706, 6.457], [5.302, 9.408, 10.657], [4.372, 2.923, 6.466], [5.309, 5.519, 8.67], [1.743, 2.238, 11.495], [6.452, 4.544, 16.817], [4.386, 4.483, 19.008], [7.95, 5.857, 17.306], [2.606, 3.407, 20.679], [4.356, 4.821, 21.164], [6.732, 7.09, 14.041], [9.763, 3.141, 18.457], [4.356, 10.068, 21.178], [6.11, 5.933, 20.884], [5.986, 8.443, 18.654], [9.605, 3.403, 20.683], [0.856, 4.818, 21.164], [2.642, 8.406, 18.6], [3.091, 2.181, 16.752], [2.606, 0.681, 20.882], [9.619, 8.52, 18.593], [4.355, 8.694, 22.65], [9.145, 8.725, 15.247], [7.852, 3.446, 22.637], [4.397, 0.584, 17.226], [7.747, 10.17, 15.324], [9.607, 2.152, 22.266], [2.605, 8.655, 20.695], [4.352, 3.449, 22.635], [0.857, 10.067, 21.178], [0.829, 9.806, 19.047], [7.053, 7.225, 15.954], [0.812, 7.219, 18.896], [0.872, 5.981, 17.3], [7.969, 2.106, 18.601], [7.858, 4.819, 21.168], [0.855, 6.253, 22.695], [7.998, 9.886, 19.034], [4.356, 1.01, 22.695], [6.103, 3.409, 20.681], [6.103, 8.656, 20.695], [4.443, 1.985, 18.795], [2.327, 4.52, 16.827], [0.856, 1.009, 22.696], [0.859, 3.447, 22.635], [6.946, 2.115, 14.136], [2.606, 7.4, 22.274], [0.95, 4.507, 18.989], [7.861, 6.253, 22.698], [9.606, 0.676, 20.887], [6.108, 0.681, 20.884], [2.109, 7.533, 16.794], [0.955, 1.91, 18.391], [9.558, 9.811, 16.998], [9.674, 4.762, 17.189], [9.607, 5.931, 20.88], [9.604, 8.652, 20.693], [4.356, 6.254, 22.694], [6.11, 3.286, 18.524], [7.854, 10.066, 21.18], [6.106, 2.157, 22.265], [0.819, 6.2, 14.541], [2.781, 3.281, 18.582], [7.789, 4.636, 19.02], [6.063, 1.95, 16.775], [2.607, 2.157, 22.264], [4.241, 9.835, 19.026], [2.605, 5.933, 20.879], [4.482, 10.473, 15.249], [5.3, 8.415, 13.937], [7.855, 0.559, 17.248], [7.856, 1.008, 22.7], [9.608, 7.399, 22.274], [0.856, 8.694, 22.65], [6.108, 7.402, 22.276], [2.426, 10.02, 17.118], [7.851, 8.693, 22.651], [6.125, 9.921, 17.335], [2.335, 8.8, 15.949], [4.495, 3.307, 11.406], [7.816, 8.802, 13.177], [3.878, 9.387, 14.052], [5.915, 4.504, 12.374], [0.088, 9.584, 14.203], [9.438, 2.213, 16.451], [4.377, 7.382, 18.43], [5.87, 3.458, 15.223], [1.904, 7.24, 13.872], [1.263, 0.407, 18.037], [1.455, 0.868, 12.383], [9.672, 7.277, 16.82], [1.245, 2.921, 15.047], [7.759, 7.348, 18.638], [2.609, 8.544, 14.484], [6.1, 10.362, 14.102]]}, "structure_after_r2SCAN": {"cell_angstrom": [10.5, 10.5, 28.0], "elements": "O Si O O O O Si O O O Si O O O Si O O Si O Si O Si O O O Si O Si Si O Si Si O O O O Si O O O O O Si O O O O O Si Si Si Si O O O O O O O O Si O O Si Si Si O O Si O Si O O Hf O Hf Hf Hf Hf O Hf O Hf Hf O O Hf O Hf O Hf O Hf O O Hf O O O Hf O Hf O O O O O O O O O O Hf O O O O O O O O O O O Hf Hf Hf O Hf O O Hf O O O O Hf O Hf O Hf O O O Be Be O Be Be O O O Sc Be Be O O O O O Sc", "tags": "01010000100110100100010101110100001000111101111011010101101111101001001111221122122112121211222211111221222112212122211112221221111212111222212111111111111111111", "positions_angstrom": [[2.121, 7.28, 5.3], [6.502, 8.597, 9.992], [10.264, 1.556, 8.035], [10.029, 1.677, 13.797], [2.691, 8.242, 7.79], [8.355, 8.876, 6.855], [4.831, 10.38, 6.184], [0.05, 10.174, 6.074], [9.028, 6.921, 14.011], [6.27, 8.581, 8.423], [0.687, 0.964, 6.812], [2.749, 9.171, 11.123], [1.475, 2.243, 9.824], [10.127, 7.461, 5.671], [0.239, 0.452, 12.993], [0.096, 8.623, 8.087], [5.405, 4.219, 6.45], [5.084, 6.178, 10.114], [1.073, 3.748, 7.64], [0.381, 2.865, 8.794], [3.674, 9.359, 5.606], [9.914, 4.013, 11.371], [3.021, 3.514, 5.777], [7.955, 9.188, 10.374], [0.8, 4.905, 5.316], [10.348, 2.875, 14.846], [6.494, 5.301, 13.523], [2.878, 3.561, 15.442], [0.868, 6.426, 5.884], [4.909, 5.049, 11.244], [1.425, 3.586, 6.065], [3.498, 0.993, 8.407], [4.831, 1.484, 5.71], [4.603, 10.494, 7.776], [6.056, 3.15, 11.76], [6.742, 6.724, 6.693], [9.913, 8.779, 6.625], [4.023, 2.496, 8.009], [3.622, 0.777, 10.002], [3.302, 2.898, 11.61], [7.313, 0.758, 11.94], [9.922, 5.494, 12.062], [6.857, 8.356, 6.937], [3.789, 7.071, 10.085], [2.37, 6.879, 12.375], [9.932, 3.832, 9.733], [6.387, 7.063, 10.582], [1.055, 6.288, 7.503], [2.533, 7.582, 10.985], [10.144, 5.773, 13.694], [1.317, 7.613, 8.393], [8.307, 9.941, 11.747], [0.813, 2.128, 5.662], [9.792, 10.516, 11.731], [2.126, 0.716, 7.554], [4.353, 10.615, 12.655], [4.146, 3.884, 14.528], [6.137, 9.443, 5.941], [8.589, 3.182, 11.835], [1.294, 7.321, 9.964], [4.007, 10.177, 11.155], [0.746, 3.374, 11.985], [9.733, 4.312, 14.351], [5.452, 5.758, 7.063], [7.336, 2.344, 12.36], [3.242, 7.932, 6.272], [4.287, 6.706, 6.457], [5.378, 9.485, 10.647], [4.372, 2.923, 6.466], [5.309, 5.519, 8.67], [1.854, 2.34, 11.414], [6.701, 4.796, 16.588], [4.641, 4.749, 18.757], [8.198, 6.092, 17.093], [2.873, 3.663, 20.442], [4.624, 5.077, 20.928], [6.886, 7.266, 13.848], [10.028, 3.382, 18.241], [4.623, 10.324, 20.942], [6.378, 6.189, 20.648], [6.244, 8.686, 18.426], [9.872, 3.659, 20.446], [1.123, 5.074, 20.928], [2.893, 8.635, 18.372], [3.38, 2.446, 16.523], [2.873, 0.937, 20.646], [9.879, 8.76, 18.373], [4.622, 8.95, 22.413], [9.253, 8.891, 15.077], [8.119, 3.701, 22.401], [4.638, 0.825, 17.044], [7.931, 10.415, 15.13], [9.874, 2.408, 22.03], [2.872, 8.911, 20.458], [4.62, 3.705, 22.399], [1.124, 10.322, 20.942], [1.072, 10.062, 18.817], [7.308, 7.53, 15.739], [1.065, 7.463, 18.658], [1.108, 6.224, 17.036], [8.216, 2.374, 18.39], [8.125, 5.075, 20.931], [1.123, 6.509, 22.459], [8.277, 10.147, 18.814], [4.624, 1.266, 22.458], [6.37, 3.664, 20.444], [6.371, 8.912, 20.458], [4.686, 2.243, 18.602], [2.535, 4.748, 16.552], [1.124, 1.264, 22.46], [1.126, 3.703, 22.399], [6.993, 2.252, 13.928], [2.874, 7.656, 22.037], [1.219, 4.759, 18.753], [8.129, 6.508, 22.462], [9.873, 0.932, 20.65], [6.375, 0.937, 20.648], [2.365, 7.768, 16.567], [1.22, 2.155, 18.153], [9.775, 10.024, 16.76], [9.914, 4.986, 16.968], [9.875, 6.187, 20.644], [9.872, 8.908, 20.457], [4.623, 6.51, 22.457], [6.362, 3.536, 18.299], [8.122, 10.322, 20.944], [6.374, 2.412, 22.029], [0.984, 6.38, 14.446], [3.041, 3.554, 18.346], [8.036, 4.903, 18.793], [6.29, 2.209, 16.572], [2.874, 2.413, 22.027], [4.478, 10.077, 18.799], [2.872, 6.189, 20.643], [4.68, 10.612, 15.119], [5.456, 8.569, 13.772], [8.116, 0.814, 17.044], [8.124, 1.263, 22.463], [9.875, 7.655, 22.037], [1.124, 8.95, 22.413], [6.375, 7.658, 22.039], [2.642, 10.271, 16.899], [8.119, 8.949, 22.415], [6.381, 10.2, 17.162], [2.541, 9.058, 15.745], [4.575, 3.484, 11.33], [7.95, 8.982, 13.017], [4.069, 9.547, 13.906], [6.014, 4.674, 12.255], [0.21, 9.671, 13.991], [9.678, 2.414, 16.271], [4.634, 7.632, 18.194], [6.052, 3.685, 15.036], [2.098, 7.397, 13.766], [1.507, 0.649, 17.802], [1.598, 0.974, 12.288], [9.897, 7.493, 16.614], [1.468, 3.062, 14.836], [8.006, 7.601, 18.41], [2.772, 8.747, 14.284], [6.268, 10.56, 13.956]]}, "run_times": ["melt and quench of 2 cells with the learned potential PET-MAD, 64 runs (161 atoms): 1,920 to 4,810 s each on 4 vCPUs (AMD EPYC, Intel Xeon).", "r²SCAN relaxation, 128 runs (161 atoms): 111 to 1,269 s each on 16 vCPUs (AMD EPYC, Intel Xeon).", "HSE06 single point, 4 runs (161 atoms): 605 to 812 s each on 16 vCPUs (AMD EPYC, Intel Xeon)."]}